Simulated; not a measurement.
{"step": "Si• + H₂O → Si–OH + H", "site": "a dangling bond on Si, backed by two Si and one O", "place": "0.5 Å into the Si from interface 4, the lower (001) face of Si under SiO₂", "stack": "HfO₂/SiO₂ on Si(001)", "series": ["a molecule that passivates one dangling bond and frees an H atom (at H114, a dangling bond on Si, backed by two Si and one O) in a stack of HfO₂/SiO₂ on Si(001), by the molecule", "the step X• + H₂O → X–OH + H (X is the site's own atom), at the dangling bonds in a stack of HfO₂/SiO₂ on Si(001)", "X• + H₂O → X–OH + H (X is the site's own atom), at the dangling bond that H114 leaves in a stack of HfO₂/SiO₂ on Si(001), and in stacks of the same bonding, by the channel's share of Ge"], "model": "The clean cell has 289 atoms and is 10.9 × 10.9 Å in the plane. It repeats 16 Å of Si, 6 Å of amorphous SiO₂, 10 Å of amorphous HfO₂ and 6 Å of amorphous SiO₂, with no vacuum. The cell is a periodic stack of 16 Å of Si(001), at its own r²SCAN lattice in the plane, and 10 Å of amorphous HfO₂, of about 9.5 g/cm³, with 6 Å of amorphous SiO₂ between them on each side. The channel's two faces have 24 Si–O and 4 Si–H bonds, and 2 Si–Si between their own atoms. The film has just enough oxygen to close every shell. The learned potentials NEP89 and PET-MAD melted the film and cooled it over about 160 ps, with restraints that kept the faces' chosen bonds, the layers and a small dipole, and kept it from crystallising. It was chosen from several such quenches for a clean gap and a weak field in the channel, in r²SCAN. r²SCAN made and undid 24 defects in it, to let it settle, and relaxed its atoms and its period. A real interface has many local structures, and this is only one model.", "method": "Plane-wave PAW DFT in our DFT code, with waves that fade out about a cutoff of 510 eV and end at 561, the one k-point (¼, ¼, ¼) and 0.01 eV of Gaussian smearing. A model of springs sketched routes for this step, with its possible partners and the sides from which they meet. PET-MAD and another learned potential followed those, and proposed 8 routes. The meta-GGA r²SCAN took a single point at each one's top, and relaxed the ends of the lowest 5, with all atoms free in a fixed lattice. It ran a climbing-image nudged elastic band of five inner images on 4 of them, and the one with about the lowest top is given, with a preference for the named bonds and for low ends. The screened hybrid HSE06 then relaxed that route's ends and band again. The values in the double range-separated hybrid HISS and the long-range corrected hybrid LC-ωPBE are single points on HSE06's structures. The values in r²SCAN+rVV10 and the GGA RPBE are single points on r²SCAN's structures. The periodic images of each stage's fitted dipole are removed by this study's own model of layered dielectrics. Every functional's start, top and end were solved with a search for lower electronic states. This is one step at one site of one model, and another mechanism can be lower. The energies have no vibrations, tunnelling or temperature.", "known_errors": "Against 10 measured activation energies of H₂'s reaction with dangling bonds and of the H's loss, with zero-point terms, HSE06 was 0.35 eV off on average (16% of their size). That missed our marks, but beat predicting no change between like cases. The others' mean misses were: HISS 0.36 eV (17%), r²SCAN 0.39 eV (18%). At the Si and Ge of a channel, its barriers counted from H₂ in the gas were on average 0.33 eV too low (21%), and its energies to free an H atom 0.48 eV too high (18%). Some of the measured barriers count from H₂ dissolved in the oxide, which could move that first error by 0.1 eV (6%) either way. Those are all in Si, SiGe, SiC or SiO₂, and no other material's, passivant's or step's energy was checked. In 162 cases drawn at random, a wider search from another seed found a top over 0.1 eV lower in r²SCAN for 11, by up to 1.05 eV (65% of its barrier). In 124 cases, VASP's r²SCAN barrier on the same structures differed by 0.01 eV on average (0.9%). A site alone was relaxed once from the clean stack's structure, with no search for lower forms. ", "notes": ["In HSE06 the molecule starts bonded to Hf266, 1.14 eV under the separated parts, so the barrier from the start includes freeing it from there.", "In HSE06 and r²SCAN the H that is given off ends bonded to Si1, and not as a free atom."], "conventions": "The reaction energy is the end's less the start's. Each is this route's own local minimum, with the reactants or the products side by side, and their lowest form can lie well under it. Atoms keep their numbers in the clean stack, but for added ones and the site's own H, which follow those, and z runs across the layers. Each near atom is given in one periodic image, so a bond may cross the cell's edge. An IAO charge is an atom's charge in our DFT code's intrinsic atomic orbitals.", "bonds_in_HSE06": {"broken": ["Si1–Si10", "Hf266–O290", "O290–H292"], "formed": ["Si1–H292", "Si4–O290"]}, "barrier_eV": {"HSE06": 1.48, "HISS": 1.63, "LC-ωPBE": 1.63, "r²SCAN": 1.41, "r²SCAN+rVV10": 1.42, "RPBE": 1.23}, "reverse_barrier_eV": {"HSE06": 1.61, "HISS": 1.79, "LC-ωPBE": 1.85, "r²SCAN": 1.59, "r²SCAN+rVV10": 1.55, "RPBE": 1.31}, "reaction_energy_eV": {"HSE06": -0.13, "HISS": -0.16, "LC-ωPBE": -0.22, "r²SCAN": -0.18, "r²SCAN+rVV10": -0.13, "RPBE": -0.08}, "eV over the neutral dangling bond alone and H₂O in the gas": {"start": {"HSE06": -1.14, "HISS": -1.27, "LC-ωPBE": -1.19, "r²SCAN": -1.35, "r²SCAN+rVV10": -1.57, "RPBE": -0.66}, "top": {"HSE06": 0.34, "HISS": 0.36, "LC-ωPBE": 0.44, "r²SCAN": 0.06, "r²SCAN+rVV10": -0.15, "RPBE": 0.57}, "end": {"HSE06": -1.27, "HISS": -1.43, "LC-ωPBE": -1.41, "r²SCAN": -1.53, "r²SCAN+rVV10": -1.71, "RPBE": -0.74}}, "agreement_of_the_functionals": {"spread_of_the_barrier": "0.40 eV, or 27% of HSE06's barrier", "all_give_the_reaction_energy_one_sign": true}, "paths": {"HSE06": {"distance_along_it_angstrom": [0.0, 3.21, 5.25, 7.96, 10.02, 13.25, 16.99], "uncorrected_energy_eV": [0.0, 0.82, 1.5, 1.3, 0.35, 0.33, -0.13], "lengths_angstrom": {"Si1–Si10": [2.4, 2.4, 2.39, 2.4, 2.71, 2.36, 3.06], "Si1–H292": [4.92, 4.41, 4.95, 3.01, 1.52, 3.32, 1.48], "Si4–O290": [4.26, 2.97, 1.75, 1.63, 1.63, 1.64, 1.63], "Hf266–O290": [2.23, 3.18, 4.07, 4.71, 4.82, 4.15, 4.8], "O290–H292": [0.96, 0.96, 1.22, 2.91, 2.97, 2.5, 3.52]}}, "r²SCAN": {"distance_along_it_angstrom": [0.0, 4.09, 6.55, 8.62, 11.61, 12.13, 15.82], "uncorrected_energy_eV": [0.0, 1.43, 1.27, 0.69, 0.29, 0.31, -0.18], "lengths_angstrom": {"Si1–Si10": [2.4, 2.4, 2.41, 2.47, 2.37, 2.37, 3.05], "Si1–H292": [4.93, 4.94, 3.07, 1.78, 3.36, 3.3, 1.48], "Si4–O290": [4.27, 1.76, 1.64, 1.64, 1.65, 1.65, 1.64], "Hf266–O290": [2.23, 4.03, 4.72, 4.86, 4.22, 4.19, 4.81], "O290–H292": [0.96, 1.23, 2.57, 2.86, 2.45, 2.45, 3.52]}}}, "hydrogen's_vibrations_in_r²SCAN": {"moving_atoms_with_all_others_held": ["H292"], "harmonic_modes_per_cm": {"start": [331, 1089, 3674], "top": ["745i", 578, 988], "end": [665, 798, 2142]}, "zero_point_energy_to_add_eV": {"barrier": {"H": -0.219, "D": -0.155}, "reverse_barrier": {"H": -0.126, "D": -0.089}, "reaction_energy": {"H": -0.092, "D": -0.065}}}, "rates": {"about": "Estimates as (kT/h) exp(−barrier/kT), with any zero-point term above, and with no entropy or tunnelling. They are for atoms that already lie as at that end, so the supply of a reactant isn't in them. A barrier under 0.15 eV has none, nor has a path with no top between its ends, or an end that is held or that lies over a dip. The isotope ratio is from the harmonic partition functions of the modes above. An error of 0.1 eV is a factor of 18 at 125 °C, and of 6 at 400 °C.", "forward at 125 °C": {"log10_per_second": {"HSE06": -3.0, "HISS": -4.9, "LC-ωPBE": -4.9, "r²SCAN": -2.2, "r²SCAN+rVV10": -2.3, "RPBE": 0.1}, "spread_in_decades": 5.0, "rate_over_that_with_D_for_every_moving_H": 6.9}, "forward at 400 °C": {"log10_per_second": {"HSE06": 3.7, "HISS": 2.6, "LC-ωPBE": 2.6, "r²SCAN": 4.2, "r²SCAN+rVV10": 4.2, "RPBE": 5.6}, "spread_in_decades": 3.0, "rate_over_that_with_D_for_every_moving_H": 3.2}, "reverse at 125 °C": {"log10_per_second": {"HSE06": -5.9, "HISS": -8.1, "LC-ωPBE": -8.9, "r²SCAN": -5.6, "r²SCAN+rVV10": -5.1, "RPBE": -2.1}, "spread_in_decades": 6.8, "rate_over_that_with_D_for_every_moving_H": 3.0}, "reverse at 400 °C": {"log10_per_second": {"HSE06": 2.0, "HISS": 0.7, "LC-ωPBE": 0.2, "r²SCAN": 2.2, "r²SCAN+rVV10": 2.5, "RPBE": 4.3}, "spread_in_decades": 4.1, "rate_over_that_with_D_for_every_moving_H": 2.0}}, "electrons_in_HSE06": {"gap of Si, eV": 1.13, "start": {"iao_charges": {"O290": -0.7, "H291": 0.41, "H292": 0.43, "Si4": 0.52}, "hirshfeld_spins": {"Si4": 0.58}, "localised orbitals over the valence edge of Si": [{"eV": -0.32, "spin": "up", "filling": 1.0, "largest_shares": {"Si4": 0.38, "Si10": 0.08, "Si15": 0.07}}, {"eV": 1.38, "spin": "down", "filling": 0.0, "largest_shares": {"Si4": 0.21, "Si10": 0.04, "Si15": 0.04}}]}, "top": {"iao_charges": {"O290": -0.71, "H291": 0.42, "H292": 0.12, "Si4": 0.99}, "hirshfeld_spins": {"H292": 0.32, "Hf266": 0.26, "O290": 0.12, "Si4": 0.06}, "localised orbitals over the valence edge of Si": [{"eV": 0.32, "spin": "up", "filling": 1.0, "largest_shares": {"H292": 0.46, "Hf266": 0.12, "O290": 0.1}}]}, "end": {"iao_charges": {"O290": -0.83, "H291": 0.4, "H292": -0.14, "Si4": 1.11}, "hirshfeld_spins": {"Si10": 0.46, "Si1": 0.08}, "localised orbitals over the valence edge of Si": [{"eV": 0.11, "spin": "up", "filling": 1.0, "largest_shares": {"Si10": 0.28, "H292": 0.05, "Si29": 0.04}}]}}, "ends_in_HSE06": {"start": [{"atom": "O290", "bonds_angstrom": {"H292": 0.961, "H291": 0.983, "Hf266": 2.231}, "bond_angles_degrees": [108.7, 117.3, 129.3]}, {"atom": "H291", "bonds_angstrom": {"O290": 0.983}}, {"atom": "H292", "bonds_angstrom": {"O290": 0.961}}, {"atom": "Si4", "bonds_angstrom": {"O110": 1.638, "Si10": 2.337, "Si15": 2.344}, "bond_angles_degrees": [103.9, 104.1, 115.2]}], "end": [{"atom": "O290", "bonds_angstrom": {"H291": 0.963, "Si4": 1.632}, "bond_angles_degrees": [118.8]}, {"atom": "H291", "bonds_angstrom": {"O290": 0.963}}, {"atom": "H292", "bonds_angstrom": {"Si1": 1.482}}, {"atom": "Si4", "bonds_angstrom": {"O110": 1.625, "O290": 1.632, "Si10": 2.323, "Si15": 2.335}, "bond_angles_degrees": [104.9, 105.2, 106.3, 107.3, 114.8, 117.2]}]}, "near_atoms_in_HSE06_angstrom": {"start": {"H292": [0.03, 0.89, -0.65], "O290": [0.22, 0.26, -1.36], "H291": [1.03, 0.56, -1.83], "O155": [-1.94, -1.5, -0.67], "Si4": [-0.11, -0.12, 2.88], "Hf266": [-1.17, -1.09, -2.46], "O110": [-1.2, -1.25, 2.4], "O192": [1.36, -1.63, -2.92], "O152": [0.91, 3.27, -0.02], "O187": [-2.22, 0.72, -2.87], "O199": [3.03, 1.84, -0.95], "Si185": [2.55, 3.01, 0.05], "O134": [2.24, 0.76, -3.08], "O115": [2.87, 2.57, 1.55], "O267": [-1.08, 2.87, -2.66], "Si224": [-2.61, 2.25, -2.55], "Si3": [-2.22, -2.47, 2.8], "Si166": [2.53, -0.74, -3.66], "Si10": [-1.4, 1.44, 4.05], "Si15": [1.43, -1.32, 4.17], "Si211": [3.2, 1.99, -2.58], "O219": [-0.81, -0.58, -4.55], "O111": [-3.42, 3.0, 1.39], "Si1": [-2.62, 3.11, 2.84], "Si243": [-3.34, 3.7, -0.06], "O109": [-1.36, 4.09, 2.58], "O210": [2.57, 3.43, -2.9], "Si5": [3.3, 3.18, 3.01], "O118": [-5.37, 0.07, 1.09], "Si11": [-3.97, -1.37, 3.97], "Si8": [5.26, -0.25, 2.68], "Si19": [-2.69, 0.01, 5.42], "Si20": [0.13, -2.72, 5.54], "Si9": [-4.11, 4.14, 4.28]}, "top, those over 0.1 Å from the start": {"H292": [0.0, 0.0, 0.0], "O290": [0.36, 0.25, 1.14], "H291": [1.09, 0.87, 1.09], "Si4": [-0.18, -0.2, 2.75], "O110": [-1.26, -1.32, 2.35], "O192": [1.31, -1.53, -2.77], "O187": [-2.11, 0.75, -2.82], "O134": [2.23, 0.85, -3.23]}, "end, those over 0.1 Å from the start": {"H292": [-2.61, 1.61, 2.34], "O290": [0.62, 0.44, 1.57], "H291": [1.35, 1.07, 1.65], "Si4": [-0.01, -0.2, 2.94], "Hf266": [-1.26, -1.1, -2.57], "O192": [1.2, -1.46, -2.78], "O152": [0.92, 3.37, -0.08], "O187": [-2.12, 0.79, -2.84], "O134": [2.15, 0.89, -3.24], "Si166": [2.4, -0.66, -3.6], "Si10": [-1.11, 1.25, 4.38], "Si15": [1.49, -1.44, 4.22], "Si211": [3.11, 2.07, -2.64], "O219": [-0.9, -0.57, -4.63], "O111": [-3.68, 3.5, 1.25], "Si1": [-2.78, 3.07, 2.56], "Si243": [-3.4, 3.94, -0.25], "O109": [-1.32, 3.82, 2.52], "O210": [2.5, 3.52, -2.93], "Si19": [-2.64, -0.09, 5.52], "Si20": [0.15, -2.84, 5.54], "Si9": [-4.05, 3.99, 4.26]}}, "other_routes_in_r²SCAN": ["Its top lies 0.28 eV over the given one's.", "Its top lies 0.43 eV over the given one's.", "Its top lies 0.25 eV over the given one's."], "run_times": ["r²SCAN relaxation in our DFT code (289 atoms): 156 s on 16 vCPUs (AMD EPYC).", "r²SCAN single point with a search for lower states in our DFT code, 2 runs (288 to 289 atoms): 184 to 242 s each on 32 vCPUs (AMD EPYC, Intel Xeon).", "sketches of the reaction's routes from a model of springs: 5 s on 2 vCPUs (AMD EPYC).", "searches for saddles and their ends with a learned potential, and not DFT (291 atoms): 258 s on one shared H100.", "r²SCAN single point in our DFT code, 8 runs (291 atoms): 190 to 434 s each on 16 vCPUs (AMD EPYC, Intel Xeon, Intel Xeon 6975P-C).", "r²SCAN relaxation of a reaction's end in our DFT code, 14 runs (288 to 291 atoms): 232 to 2,197 s each on 16 vCPUs (AMD EPYC, Intel Xeon, Intel Xeon Platinum 8488C).", "search of the reaction's routes with the learned potential PET-MAD (291 atoms): 1,023 s on 16 vCPUs (AMD EPYC).", "r²SCAN relaxation of a reaction's end in our DFT code, 3 runs (291 atoms): 30 to 52 s each on one H100.", "r²SCAN elastic band in our DFT code, 4 runs (291 atoms): 356 to 629 s each on one H100.", "r²SCAN single point with a search for lower states in our DFT code, 3 runs (291 atoms): 20 to 23 s each on one H100.", "HSE06 relaxation in our DFT code (289 atoms): 481 s on 32 vCPUs (AMD EPYC).", "HSE06 single point with a search for lower states in our DFT code, 4 runs (289 to 291 atoms): 65 to 74 s each on one H100.", "HSE06 relaxation of a reaction's end in our DFT code, 2 runs (291 atoms): 43 to 50 s each on one H100.", "HSE06 elastic band in our DFT code (291 atoms): 1,162 s on one H100.", "HSE06 relaxation of a reaction's end in our DFT code (288 atoms): 36 s on one H200.", "HSE06 single point with a search for lower states in our DFT code (288 atoms): 56 s on one H200.", "HISS single point with a search for lower states in our DFT code, 3 runs (291 atoms): 89 to 98 s each on one H100.", "HISS single point with a search for lower states in our DFT code, 2 runs (288 to 289 atoms): 74 to 100 s each on one H200.", "RPBE single point with a search for lower states in our DFT code, 3 runs (291 atoms): 16 to 19 s each on one H100.", "RPBE single point with a search for lower states in our DFT code, 2 runs (288 to 289 atoms): 114 to 200 s each on 32 vCPUs (AMD EPYC).", "r²SCAN+rVV10 single point with a search for lower states in our DFT code, 3 runs (291 atoms): 20 to 22 s each on one H100.", "r²SCAN+rVV10 single point with a search for lower states in our DFT code, 2 runs (288 to 289 atoms): 104 to 196 s each on 32 vCPUs (AMD EPYC).", "LC-ωPBE single point with a search for lower states in our DFT code, 3 runs (291 atoms): 144 to 163 s each on one H100.", "LC-ωPBE single point with a search for lower states in our DFT code, 2 runs (288 to 289 atoms): 141 to 148 s each on one H200.", "r²SCAN displacements of hydrogen in our DFT code, 3 runs (291 atoms): 1,121 to 1,177 s each on 16 vCPUs (Intel Xeon, Intel Xeon 6975P-C)."]}